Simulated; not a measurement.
{"formula": "BaAgB3S6", "space_group": "Cc", "property": "second-order optical susceptibility", "method": {"name": "r²SCAN perturbation theory to third order, for the electrons at low frequency with the ions held", "program": "The DFT code, with our own scripts for the figures over directions", "known_error": "In our tests on 17 crystals with gaps over 1.5 eV in r²SCAN, a main entry was typically 15% from the one measured with infrared light and at worst 3 times it, in NaNO₂, and small entries were far rougher."}, "notes": ["The response has local fields but no excitons, and keeps r²SCAN's own gap, which is about 2.6 eV on its k-mesh, though a mesh can miss the band edges.", "d is half of χ⁽²⁾, in Voigt's notation with x along a, y along b and z normal to both. Symmetry, and Kleinman's at low frequency, gives the entries that aren't listed, and all change sign in the inverted crystal.", "A powder's d is Kurtz and Perry's root mean square over orientations, which ignores phase matching. The largest d is a size, without its sign.", "The remaining notes are on the crystal's structure and ground state.", "r²SCAN puts Cu's and Ag's filled d levels too high, so such a compound's gap is typically 0.6 to 1.1 eV too narrow, and can close."], "values": {"powder_d_pm_per_V": 7.76, "largest_d_with_pump_and_harmonic_polarised_alike_pm_per_V": 16.1, "light_polarised_for_that_d": "at θ = 79° from z and φ = 0° from x", "d_pm_per_V": {"d11": -15.4, "d12": 7.27, "d13": -2.81, "d31": -2.2, "d32": -1.47, "d33": 1.3}, "refractive_indices_for_light_polarised": {"at θ = 15° from z and φ = 180° from x": 1.844, "along b": 2.255, "at θ = 75° from z and φ = 0° from x": 2.274}, "miller_ratio_pm_per_V": 0.173}, "structure": {"cell": {"a": 15.335, "b": 8.971, "c": 8.278, "beta": 118.25}, "sites": [["Ag", "4a", 0, 0.1153, 0], ["Ba", "4a", 0.1608, 0.372, 0.4633], ["B", "4a", 0.2026, 0.0449, 0.8953], ["B", "4a", 0.3294, 0.3174, 0.9184], ["B", "4a", 0.4194, 0.0085, 0.9891], ["S", "4a", 0.0244, 0.3953, 0.0317], ["S", "4a", 0.089, 0.0365, 0.3587], ["S", "4a", 0.2093, 0.2479, 0.8814], ["S", "4a", 0.3029, 0.0832, 0.4341], ["S", "4a", 0.3263, 0.4912, 0.3588], ["S", "4a", 0.4422, 0.2083, 0.9982]], "relaxed_in": "r²SCAN", "starting_structure": "a guess, made by putting other elements into another crystal's structure, and relaxing or resizing it with learned potentials"}, "ground_state": {"method": "r²SCAN", "program": "dft", "energy_above_hull_meV_per_atom": 0, "magnetic_order": "none"}, "notes_on_the_results": {"notes": ["Miller's ratio is the powder's d over the cube of the mean linear susceptibility. The run bounds its own numerical error at 0.01 pm/V in an entry of d."]}, "run_times": {"this_property": ["r²SCAN DFPT Raman tensors and χ⁽²⁾ with their ground state (22 atoms, 3×3×3 k-mesh, further k-points of its own for the field's response): 3.0 min on 16 vCPUs (AMD EPYC)."]}}